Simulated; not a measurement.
{"formula": "HfCuSn", "space_group": "P6_3mc", "property": "electric field gradients and quadrupole couplings", "method": {"name": "r²SCAN", "program": "dft", "known_error": "In our tests on 74 crystals, 83 quadrupole couplings of various elements lay typically 10% from the measured ones, and within 25% four times in five, though small ones can be far off."}, "notes": ["The gradients are for atoms at rest. Vzz is the tensor's principal value of largest size. A coupling is the size of eQVzz/h, for the isotope's tabulated quadrupole moment Q (Stone, IAEA, INDC(NDS)-0833, 2021).", "Spin–orbit coupling is left out, which can move the gradients at and beside Hf and Sn. In our tests it moved some heavy elements' by next to nothing, and Bi's in Bi₂Se₃ by over half."], "caution": "Some of these results are doubtful; see the notes after them.", "values": {"sites": {"Hf": {"Vzz_1e21_V_per_m2": -22.9, "asymmetry": 0.0, "isotope": "177Hf", "quadrupole_coupling_size_MHz": 1865, "highest_NQR_line_MHz": 400}, "Cu": {"Vzz_1e21_V_per_m2": -0.54, "asymmetry": 0.0, "Vzz_axis": "along c (towards a neighbouring Sn)", "isotope": "63Cu", "quadrupole_coupling_size_MHz": 2.88, "highest_NQR_line_MHz": 1.44}, "Sn": {"Vzz_1e21_V_per_m2": 3.76, "asymmetry": 0.0}}}, "structure": {"cell": {"a": 4.446, "c": 6.432}, "sites": [["Hf", "2a", 0, 0, 0], ["Cu", "2b", "1/3", "2/3", 0.1839], ["Sn", "2b", "1/3", "2/3", 0.7555]], "relaxed_in": "r²SCAN", "starting_structure": "a calculated one from the Materials Project"}, "ground_state": {"method": "r²SCAN", "program": "dft", "energy_above_hull_meV_per_atom": 0, "magnetic_order": "none"}, "notes_on_the_results": {"notes": ["At Cu, a coarser mesh of k-points changes the gradient by 7%.", "By Löwdin's projections, Cu's d orbitals hold 9.70 electrons, and dxy + dx²−y² − (dxz + dyz)/2 − dz² is −0.05, with z along the axis of Vzz. These counts move charge from anions to cations, so they compare only between sites with like neighbours, and to about 0.03 electron. A positive imbalance makes Vzz more positive, but uneven p orbitals, which aren't counted, often outweigh it.", "At Hf and Sn, a coarser mesh of k-points may change the gradient by up to a quarter, or by 0.04 × 10²¹ V/m² where it is small."]}, "run_times": {"this_property": ["r²SCAN single point with electric field gradients, 2 runs (6 atoms): 19 s (1,960 k-points) and 50 s (4,212 k-points) on 4 vCPUs (AMD EPYC).", "r²SCAN single point (6 atoms, 968 k-points): 24 s on 4 vCPUs (AMD EPYC).", "Together these used 6.2 vCPU-minutes."]}}